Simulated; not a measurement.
{"formula": "Y6RuSb2", "space_group": "P-62m", "property": "Mössbauer parameters", "of": {"nucleus": "121Sb"}, "method": {"name": "r²SCAN+rVV10", "program": "dft", "known_error": "These runs use the DFT code's usual PAW data, as the ground state did."}, "notes": ["The parameters are for atoms at rest. Velocities are for the γ ray of 37.13 keV. The coupling is eQVzz, for the ground level's tabulated quadrupole moment Q of −543 mb (Stone, IAEA, INDC(NDS)-0833, 2021).", "The hyperfine field rests on the calculated magnetic order, leaves out its orbital and dipolar parts, and isn't given as a value. At Sb in Pd₂MnSb it was 15% too large (Phys. Rev. C 13, OSTI 7362589).", "Spin–orbit coupling is left out, which can move the gradients at and beside Sb. In our tests it moved some heavy elements' by next to nothing, and Bi's in Bi₂Se₃ by over half.", "The gradients are those of the magnetic state, whose order, uneven filling of the orbitals or slight distortion can give a site a gradient or an asymmetry that the structure's symmetry forbids.", "The remaining notes are on the crystal's structure and ground state.", "r²SCAN+rVV10 can give a metal moments that are too large, or that the real one lacks, and can choose the wrong order."], "caution": "The crystal's structure or ground state is in some doubt; see the notes after the results.", "structure": {"cell": {"a": 8.208, "c": 4.171}, "sites": [["Y", "3f", 0.4009, 0, 0], ["Y", "3g", 0.7633, 0, 0.5], ["Ru", "1a", 0, 0, 0], ["Sb", "2d", "1/3", "2/3", 0.5]], "relaxed_in": "r²SCAN+rVV10", "starting_structure": "a calculated one from the Open Quantum Materials Database"}, "values": {"sites": {"Sb": {"isomer_shift_mm_per_s": 1.76, "quadrupole_coupling_mm_per_s": 1.12, "Vzz_1e21_V_per_m2": -2.56, "asymmetry": 0.24, "Vzz_axis": "along c", "contact_hyperfine_field_T": null}}}, "ground_state": {"method": "r²SCAN+rVV10", "program": "dft", "energy_above_hull_meV_per_atom": 8, "magnetic_order": "ferrimagnetic"}, "notes_on_the_results": {"notes": ["At Sb the calculation gives a contact hyperfine field of +0.6 T, counted as positive along the crystal's net spin moment.", "The isomer shift is against InSb, from the density at the nucleus by a straight line that is fitted to the measured shifts of 16 sites. How well it ranks similar crystals hasn't been tested.", "The remaining notes are on the crystal's structure and ground state.", "In its magnetic order, a distortion strains the crystal by up to 0.2% and shifts atoms by up to 0.02 Å, which is averaged out in the structure that is given."]}, "run_times": {"this_property": ["r²SCAN+rVV10 single point with electric field gradients (9 atoms, 1,560 k-points, spin-polarised): 4.5 min on 16 vCPUs (Intel Xeon).", "r²SCAN+rVV10 single point with electric field gradients on a coarser k-mesh as a check (9 atoms, 792 k-points, spin-polarised): 2.0 min on 16 vCPUs (Intel Xeon).", "Together these used 1.8 vCPU-hours."]}}